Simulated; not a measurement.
{"material": "amorphous Si₈₈C₁₂ at 2.352 g/cm³", "family": "covalent amorphous films", "design": {"base": "Si", "second": "C", "second_percent": 12, "third": null, "third_percent": 0, "fourth": null, "fourth_percent": 0, "packing": 99}, "nominal_atomic_percent": {"C": 12.0, "Si": 88.0}, "method": "One cell of this glass, which learned potentials quenched from the melt and DFT then relaxed. One cell's values scatter about the glass's. Springs hindered gas molecules from forming while it was hot, and where there is Si they also hinder any O from bonding to C or H. The density is an input. So fast a quench leaves far more dangling bonds than a real film has, and the composition may really crystallise or unmix. VASP then calculated the cells in r²SCAN+rVV10 at one k-point, without spin. A cell counts as relaxed if no force is over 0.15 eV/Å. A learned potential proposes how the ions follow a strain or a field, and directions in which it slides are pinned. That can leave one cell's modulus a fifth too high. The moduli are Voigt's averages, an upper bound. Neighbours are counted within 0.4 Å of the sum of their covalent radii but not across four-membered rings, and their means are over the atoms other than hydrogen. The mean bond length averages each kind of bond's median, and leaves out bonds to hydrogen. The formation energy is from the elements' crystals and molecules, whose runs had their own cutoff and k-meshes, with no correction. The electrons' responses are plain r²SCAN's. The spectrum is of independent electrons on a finer mesh, with the empty bands raised by HSE06's shift. The index is at 633 nm, from ε∞ in a finite field, with that spectrum's dispersion. A defect's absorption can pull a cell's index below √ε∞.", "check_against_measurements": {"summary": "Against measurements on deposited films, at their measured densities, this method's mean error, and its root-mean-square error in a change, were: Young's modulus 15% high and 31% (9 cases, and 4 with no value); index 31% high and 76% (10 cases, and 7 with no value); dielectric constant κ 4% low and 23% (13 cases, and 1 with no value). Over amorphous materials of all sorts, they were 1% high and 2% for 50 bond lengths, and 1% high and 13% for 53 coordination numbers. The index did no better than predicting no change. No formation energy or thermal conductivity was compared.", "properties": {"Young's modulus": {"bar": "missed, with an error in a change of 31%, against a bar of 22% and 143% for predicting no change", "least_change_taken_as_resolved": "37%"}, "dielectric constant κ": {"bar": "missed, with an error in a change of 23%, against a bar of 15% and 40% for predicting no change", "least_change_taken_as_resolved": "27%"}, "mean bond length": {"bar": "missed, with an error in a change of 2.7% among films, against a bar of 2% and 22% for predicting no change", "least_change_taken_as_resolved": "4%"}, "mean coordination number": {"bar": "missed, with an error in a change of 13% (15% among films), against a bar of 10% and 69% for predicting no change", "least_change_taken_as_resolved": "17%"}}, "failed": {"refractive index": "an error in a change of 76%, against a bar of 3.5% and 18% for predicting no change"}}, "atoms_in_the_cell": {"C": 12, "Si": 88}, "density_g_per_cm3": 2.352, "youngs_modulus_gpa": 130.93, "mean_coordination": 3.96, "mean_bond_length_angstrom": 2.27, "formation_energy_ev_per_atom": 0.246, "pressure_gpa": -2.69, "bulk_modulus_gpa": 77.232, "shear_modulus_gpa": 53.772, "hse06_gap_between_levels_at_gamma_ev": 0.278, "failures": ["It gave no response to a field. Its gap in r²SCAN is under 0.25 eV, which is too narrow for a finite field."], "structure_from_the_learned_potential": {"cubic_cell_side_angstrom": 12.269, "positions_angstrom": {"C": [[3.147, 10.353, 0.838], [2.566, 11.245, 7.685], [4.638, 9.513, 6.179], [3.725, 8.447, 8.825], [6.494, 9.541, 8.716], [3.103, 1.584, 9.208], [5.252, 8.395, 11.562], [1.037, 8.778, 7.189], [1.648, 9.852, 10.35], [4.359, 11.289, 10.269], [5.135, 12.081, 7.257], [2.04, 0.495, 11.838]], "Si": [[0.682, 3.674, 10.869], [8.099, 6.306, 11.585], [6.417, 4.024, 8.263], [8.065, 0.4, 8.034], [7.802, 8.334, 2.306], [3.798, 11.197, 6.261], [8.5, 2.469, 3.856], [10.63, 10.172, 11.733], [10.218, 0.815, 4.152], [2.762, 11.064, 11.354], [3.144, 12.063, 4.08], [11.746, 8.909, 1.091], [6.295, 12.008, 2.359], [10.376, 6.272, 10.885], [0.618, 9.973, 5.746], [5.401, 0.527, 11.031], [5.011, 9.473, 9.922], [9.815, 10.052, 7.445], [4.904, 6.528, 11.066], [4.583, 3.949, 6.747], [10.058, 1.287, 8.81], [0.199, 5.534, 7.659], [6.377, 1.464, 4.146], [8.751, 6.851, 7.403], [9.2, 8.466, 5.838], [7.25, 6.175, 3.308], [11.045, 4.816, 4.339], [6.651, 5.898, 9.745], [7.241, 12.131, 0.194], [3.679, 6.153, 6.07], [7.743, 10.255, 5.384], [8.974, 2.433, 10.504], [8.072, 10.495, 9.086], [2.256, 9.563, 8.475], [8.994, 1.379, 0.225], [6.167, 1.201, 6.558], [10.79, 12.201, 0.543], [11.17, 8.69, 4.587], [2.863, 2.945, 8.028], [9.709, 11.548, 2.494], [0.693, 4.766, 0.821], [7.337, 4.976, 1.204], [7.101, 8.368, 12.219], [3.048, 6.868, 9.757], [4.587, 7.947, 7.23], [3.708, 8.598, 0.456], [9.304, 11.9, 6.049], [3.638, 1.268, 0.273], [3.836, 6.753, 2.026], [4.57, 9.049, 4.375], [1.914, 1.817, 4.186], [11.878, 3.718, 6.286], [1.854, 5.671, 2.756], [1.817, 8.123, 11.24], [1.608, 1.49, 10.305], [8.911, 3.178, 1.68], [11.256, 3.71, 2.206], [4.916, 5.12, 0.683], [12.241, 6.928, 12.215], [6.065, 10.392, 7.065], [4.962, 6.734, 4.084], [10.656, 4.046, 10.186], [3.261, 3.482, 0.985], [8.664, 4.689, 4.689], [10.744, 6.886, 8.656], [12.138, 10.352, 9.998], [8.304, 10.237, 11.433], [12.131, 0.245, 9.107], [4.019, 11.799, 1.851], [3.076, 3.645, 3.317], [2.213, 9.909, 3.952], [0.763, 0.245, 1.027], [12.246, 1.636, 2.894], [0.954, 12.061, 7.088], [10.035, 9.249, 2.638], [8.361, 4.573, 7.017], [11.699, 8.948, 8.23], [1.379, 7.04, 6.358], [6.834, 2.001, 9.48], [6.739, 7.701, 8.226], [3.827, 12.249, 8.689], [0.229, 6.716, 4.295], [5.14, 3.518, 4.467], [10.243, 3.424, 7.897], [1.856, 4.843, 9.14], [6.536, 9.967, 3.417], [1.42, 10.29, 1.74], [1.314, 2.086, 6.39]]}}, "structure_relaxed_by_dft": {"cubic_cell_side_angstrom": 12.269, "positions_angstrom": {"C": [[3.152, 10.351, 0.855], [2.564, 11.266, 7.7], [4.602, 9.494, 6.168], [3.728, 8.434, 8.828], [6.489, 9.528, 8.712], [3.119, 1.61, 9.226], [5.256, 8.39, 11.568], [1.045, 8.796, 7.189], [1.659, 9.842, 10.365], [4.367, 11.291, 10.284], [5.15, 12.087, 7.254], [2.033, 0.501, 11.851]], "Si": [[0.689, 3.676, 10.857], [8.118, 6.307, 11.56], [6.415, 4.012, 8.271], [8.043, 0.413, 8.08], [7.785, 8.345, 2.283], [3.782, 11.193, 6.269], [8.436, 2.495, 3.831], [10.622, 10.158, 11.713], [10.157, 0.863, 4.23], [2.767, 11.065, 11.365], [3.137, 12.048, 4.095], [11.743, 8.913, 1.074], [6.275, 11.996, 2.342], [10.397, 6.287, 10.881], [0.623, 9.994, 5.747], [5.414, 0.527, 11.051], [5.012, 9.468, 9.928], [9.788, 10.02, 7.437], [4.916, 6.519, 11.063], [4.621, 3.903, 6.703], [10.062, 1.269, 8.83], [0.216, 5.545, 7.646], [6.334, 1.442, 4.108], [8.763, 6.868, 7.419], [9.172, 8.432, 5.809], [7.28, 6.197, 3.331], [11.042, 4.812, 4.349], [6.654, 5.894, 9.731], [7.249, 12.118, 0.188], [3.667, 6.126, 6.049], [7.689, 10.188, 5.346], [9.005, 2.445, 10.519], [8.073, 10.492, 9.074], [2.264, 9.57, 8.484], [8.988, 1.391, 0.247], [6.117, 1.245, 6.522], [10.82, 12.23, 0.468], [11.155, 8.715, 4.597], [2.871, 2.961, 8.015], [9.966, 11.565, 2.532], [0.72, 4.77, 0.839], [7.361, 5.005, 1.201], [7.112, 8.363, 12.196], [3.051, 6.858, 9.76], [4.569, 7.925, 7.221], [3.713, 8.588, 0.473], [9.172, 11.877, 6.062], [3.651, 1.27, 0.288], [3.843, 6.738, 2.028], [4.533, 9.022, 4.358], [1.902, 1.805, 4.199], [11.875, 3.709, 6.296], [1.851, 5.675, 2.769], [1.827, 8.107, 11.253], [1.618, 1.504, 10.316], [8.918, 3.202, 1.682], [11.259, 3.714, 2.219], [4.947, 5.124, 0.676], [12.25, 6.922, 12.22], [6.037, 10.377, 7.061], [4.982, 6.702, 4.074], [10.667, 4.06, 10.196], [3.305, 3.494, 0.966], [8.662, 4.689, 4.724], [10.765, 6.9, 8.659], [12.147, 10.367, 10.0], [8.303, 10.232, 11.414], [12.139, 0.261, 9.112], [4.003, 11.813, 1.872], [3.042, 3.635, 3.305], [2.204, 9.895, 3.942], [0.767, 0.242, 1.044], [12.239, 1.627, 2.905], [0.943, 12.072, 7.09], [10.022, 9.236, 2.622], [8.374, 4.582, 7.054], [11.7, 8.968, 8.228], [1.384, 7.056, 6.345], [6.848, 2.002, 9.498], [6.729, 7.687, 8.205], [3.838, 12.259, 8.702], [0.214, 6.725, 4.298], [5.124, 3.526, 4.387], [10.25, 3.409, 7.915], [1.87, 4.859, 9.126], [6.481, 9.946, 3.391], [1.405, 10.286, 1.74], [1.313, 2.089, 6.397]]}}, "run_times": ["melt and quenches on learned NEPs in LAMMPS, and an anneal on PET-MAD-S 1.6, 6 runs (100 atoms): 3,875 to 4,755 s each on 4 vCPUs (AMD EPYC).", "r²SCAN+rVV10 relaxation in VASP, 6 runs (100 atoms): 617 to 1,150 s each on 16 vCPUs (AMD EPYC).", "a step, with no result, 4 runs: 37 to 101 s each on 16 vCPUs (AMD EPYC, Intel Xeon).", "r²SCAN+rVV10 elastic constants in VASP, 6 runs (100 atoms): 1,090 to 6,138 s each on 16 vCPUs (AMD EPYC, Intel Xeon).", "HSE06 levels in VASP, 4 runs (100 atoms): 128 to 1,031 s each on 16 vCPUs (AMD EPYC).", "r²SCAN optical spectrum in VASP, 4 runs (100 atoms): 567 to 660 s each on 16 vCPUs (AMD EPYC)."]}